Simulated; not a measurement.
{"formula": "Na2TlInSe4", "space_group": "I-4", "property": "electric field gradients and quadrupole couplings", "method": {"name": "r²SCAN+rVV10", "program": "dft", "known_error": "In our tests on 74 crystals, 83 quadrupole couplings of various elements lay typically 10% from the measured ones, and within 25% four times in five, though small ones can be far off."}, "notes": ["The gradients are for atoms at rest. Vzz is the tensor's principal value of largest size. A coupling is the size of eQVzz/h, for the isotope's tabulated quadrupole moment Q (Stone, IAEA, INDC(NDS)-0833, 2021). A site's number counts its element's sites in the structure's order.", "Spin–orbit coupling is left out, which can move the gradients at and beside Tl and In. In our tests it moved some heavy elements' by next to nothing, and Bi's in Bi₂Se₃ by over half.", "We haven't compared a gradient at Tl with measurement, so the known error doesn't cover it.", "The remaining notes are on the crystal's structure and ground state.", "The gap in r²SCAN+rVV10 is typically 20 to 30% too narrow, by our tests."], "values": {"sites": {"Na1": {"Vzz_1e21_V_per_m2": 0.94, "asymmetry": 0.0, "isotope": "23Na", "quadrupole_coupling_size_MHz": 2.37, "highest_NQR_line_MHz": 1.19}, "Na2": {"Vzz_1e21_V_per_m2": 1.04, "asymmetry": 0.0, "isotope": "23Na", "quadrupole_coupling_size_MHz": 2.62, "highest_NQR_line_MHz": 1.31}, "Tl": {"Vzz_1e21_V_per_m2": 11.8, "asymmetry": 0.0}, "In": {"Vzz_1e21_V_per_m2": 6.69, "asymmetry": 0.0, "Vzz_axis": "along c", "isotope": "115In", "quadrupole_coupling_size_MHz": 125, "highest_NQR_line_MHz": 20.8}, "Se": {"Vzz_1e21_V_per_m2": -25.2, "asymmetry": 0.73}}}, "structure": {"cell": {"a": 6.863, "c": 10.214}, "sites": [["Na", "2a", 0, 0, 0], ["Na", "2c", 0, 0.5, 0.25], ["Tl", "2b", 0, 0, 0.5], ["In", "2d", 0, 0.5, 0.75], ["Se", "8g", 0.2204, 0.2547, 0.6281]], "relaxed_in": "r²SCAN+rVV10", "starting_structure": "a calculated one from the Alexandria database"}, "ground_state": {"method": "r²SCAN+rVV10", "program": "dft", "energy_above_hull_meV_per_atom": 37, "magnetic_order": "none"}, "notes_on_the_results": {"notes": ["By Löwdin's projections, In's p orbital along the axis of Vzz holds 0.50 electrons, and the two across it 0.54 each on average. These counts move charge from anions to cations, so they compare only between sites with like neighbours, and to about 0.03 electron. In our tests an imbalance of under 0.2 electron followed the gradient poorly."]}, "run_times": {"this_property": ["r²SCAN+rVV10 single point with electric field gradients (8 atoms, 200 k-points): 36 s on 4 vCPUs (Intel Xeon).", "r²SCAN+rVV10 single point (8 atoms, 200 k-points): 28 s on 4 vCPUs (Intel Xeon).", "Together these used 4.3 vCPU-minutes."]}}